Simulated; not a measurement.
{"formula": "GdInO3", "space_group": "P6_3cm", "property": "orbital make-up of the electronic states", "method": {"name": "r²SCAN, with Löwdin's projections of the states", "program": "our DFT code", "known_error": "In our tests on 61 crystals, our DFT code and VASP agreed within 0.05 eV on a centre and 1 point on a share nine times in ten, but another choice of orbitals often changes a share by 10 to 60% of itself, and typically moves a centre by 0.1 eV, or by 0.3 for an early metal's d and 0.7 for a metal's p."}, "notes": ["Our DFT code projects the states on free atoms' orbitals, made orthogonal by Löwdin's method, and our own script averages over energy, so counts and shares are approximate.", "A shell's centre is the mean energy of the middle 80% of its filled states, over all its element's atoms, and its marks are the means around their 10% and 90% points. Its count includes its share of the bonds, so a formally empty shell has one too.", "What a shell has below the lowest energy that is counted, as in the 2s bands of N, O and F, is left out, so its count can be short.", "r²SCAN puts Gd's filled 4f states about 3 eV too high, and its empty ones too low.", "Energies are from the valence-band top, and states are counted down to −12 eV, or −17 for In 5s. A shell may have gaps between its marks, so its centre is a mean and needn't be a level. Weight in a distant band can pull a mark far out, and the centre too.", "The shares of the highest filled and the lowest empty state are means over any states that are degenerate with them. Those within 0.3 eV can differ, since a flatter band nearby can outweigh that state.", "The rest of the states lies in shells that aren't named, such as most elements' outer s, or in no orbital, as between the atoms. At the lowest empty state it is so large that the named shells are a poor description. Most metals' empty p shells aren't projected on, so their neighbours' counts and shares take in part of that weight.", "The d shell of Gd is wide enough to take in part of the neighbours' states, so its weight in the filled states can be too high.", "These states are calculated without spin–orbit coupling, which would split Gd 4f and In 5p.", "The remaining notes are on the crystal's structure and ground state.", "The gap of an oxide of Zn, Cd, In or tetravalent Sn in r²SCAN is often half the real one.", "r²SCAN can choose the wrong magnetic order, or give one to a crystal that really has none."], "caution": "The crystal's structure or ground state is in some doubt; see the notes after the results.", "structure": {"cell": {"a": 6.358, "c": 12.344}, "sites": [["Gd", "2a", 0, 0, 0], ["Gd", "4b", "1/3", "2/3", 0.0364], ["In", "6c", 0.3336, 0, 0.2709], ["O", "2a", 0, 0, 0.3], ["O", "4b", "1/3", "2/3", 0.2453], ["O", "6c", 0.3065, 0, 0.1011], ["O", "6c", 0.3609, 0, 0.4392]], "relaxed_in": "r²SCAN", "starting_structure": "a measured one from the Crystallography Open Database"}, "values": {"filled_shells": {"Gd 5d": {"electrons_per_atom": 1.1, "centre_eV": -2.17, "lower_mark_eV": -3.8, "upper_mark_eV": -0.9}, "Gd 4f": {"electrons_per_atom": 7.1, "centre_eV": -1.98, "lower_mark_eV": -2.4, "upper_mark_eV": -1.2}, "In 5s": {"electrons_per_atom": 0.6, "centre_eV": -4.74, "lower_mark_eV": -8.3, "upper_mark_eV": -2.8}, "In 5p": {"electrons_per_atom": 0.7, "centre_eV": -2.9, "lower_mark_eV": -4.3, "upper_mark_eV": -1.3}, "O 2p": {"electrons_per_atom": 4.9, "centre_eV": -1.78, "lower_mark_eV": -3.9, "upper_mark_eV": -0.4}}, "shares_within_0.3_eV_of_the_valence_band_top_percent": {"O 2p": 83, "Gd 4f": 11, "Gd 5d": 1, "the rest": 3}, "shares_within_0.3_eV_of_the_conduction_band_bottom_percent": {"In 5s": 38, "O 2p": 20, "In 5p": 2, "Gd 4f": 1, "the rest": 39}, "shares_of_the_highest_filled_state_percent": {"O 2p": 84, "Gd 4f": 11, "In 5s": 1, "Gd 5d": 1, "the rest": 4}, "shares_of_the_lowest_empty_state_percent": {"In 5s": 39, "O 2p": 17, "the rest": 44}, "other_spins_edge_below_the_valence_band_top_eV": 0.04, "other_spins_edge_above_the_conduction_band_bottom_eV": 0.03, "top_and_bottom_have_opposite_spins": false}, "ground_state": {"method": "r²SCAN", "program": "our DFT code", "energy_above_hull_meV_per_atom": 0, "magnetic_order": "ferrimagnetic", "kind_of_order_is_decided_in_this_method": false}, "notes_on_the_results": {"notes": ["The remaining notes are on the crystal's structure and ground state.", "Learned potentials relaxed some other structures of this formula and put them higher, and DFT didn't calculate them, so one may still be lower.", "The magnetic order is undecided, since the lowest states are too close to rank with confidence.", "The gap depends on the order: in r²SCAN and on the same k-points, another state, with opposed spins and no net moment, has a gap that is 0.11 eV wider."]}, "run_times": {"this_property": ["Our DFT code, r²SCAN single point with density of states (30 atoms, 75 k-points, 500-point k-mesh for the density of states, spin-polarised): 84 s on 16 vCPUs (AMD EPYC)."]}}